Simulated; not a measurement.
{"material": "amorphous SiO₂/largely crystalline HfO₂ with an oxide layer of 75% Ba and 25% Sc", "family": "dipole layers between amorphous silica and largely crystalline hafnia", "design": {"dopant": "Ba", "codopant": "Sc", "share": 25}, "added_cations_1e14_per_cm2": {"Ba": 5.44, "Sc": 1.81}, "method": "Learned potentials made this structure. NEP89 quenched the two films, and PET-MAD relaxed them, and then, with every mass set to 25 u, melted the middle of the stack at 5000 K, held it at 3200 K for 4.5 ps, cooled it to 1400 K in 9 ps and then to 100 K, and relaxed it. r²SCAN at 500 eV (PAW, Γ point, dipole correction) then relaxed it for up to 12 steps, towards 0.12 eV/Å. Atoms tagged 0 stayed where the potentials put them, and those tagged 2 moved as one body. The undoped stacks' and crystalline oxides' values were calculated beforehand in the DFT code, with the same PAW files. A threshold shift is the vacuum step of a blank, which is the same stack with a layer of HfO₂, less this stack's.", "check_against_measurements": "This method missed its check: for six elements, differences between mean shifts were 0.32 V off, where 0.25 was allowed and predicting no change gives 0.44. That supports a large change's direction, and not its size. The other quantities are unchecked. No measured shift was compared for Ba. Measured with Sc alone, in other stacks: −0.05 V for a whole film of its oxide, with fixed charge taken out (Adachi et al., ECS Transactions 11(4), 157, 2007).", "limits": "There is no silicon channel, gate metal or fixed charge, and the layer was put at the interface by hand. The potentials have no explicit long-range electrostatics. PET-MAD's energies favour large dipoles more than r²SCAN's do, so it probably exaggerates differences between layers. The slab's free faces can set its gap. The melt's height is fixed by an assumed volume for each oxide, which the added thickness mostly repeats.", "note": "This is one small glass. Its step scatters from glass to glass by 0.6 to 1.2 V, depending on the layer, so only the mean of many is a prediction. A state's shares are as the DFT code divides it among the atoms, and another division would give other shares.", "zero_of_the_shifts": "The blank only adds HfO₂ to HfO₂, which should shift nothing, yet its vacuum step lies 0.26 ± 0.05 V from that of the stack with no layer, for an unknown cause. So the zero of these shifts is unsure by about that much, and those from the blank were mostly more negative than the measured ones.", "threshold_shift_of_all_cells_V": {"mean": -1.13, "standard_error": 0.088, "cells": 126, "mean_from_the_stack_with_no_layer": -0.873}, "r2SCAN": {"vacuum_step_hafnia_less_silica_eV": 1.008, "slab_gap_eV": 3.056, "highest_filled_state_shares": {"Si": 0.0, "O": 0.92, "Hf": 0.03, "Ba": 0.04, "Sc": 0.0}, "lowest_empty_state_shares": {"Si": 0.29, "O": 0.69, "Hf": 0.0, "Ba": 0.03, "Sc": 0.0}, "threshold_shift_V": -2.841, "largest_force_left_eV_per_angstrom": 0.054, "dopants": {"Ba": {"effective_coordination_number": 5.42, "oxygen_bond_angstrom": 2.685, "share_of_its_oxygens_on_Si": 0.58, "share_of_its_oxygens_on_Hf": 0.42}, "Sc": {"effective_coordination_number": 4.75, "oxygen_bond_angstrom": 2.09, "share_of_its_oxygens_on_Si": 0.11, "share_of_its_oxygens_on_Hf": 0.67}}, "Si_O_Si_bridges": 43, "oxygens_on_one_Si": 10, "O_O_bonds": 0}, "structure_from_the_learned_potentials": {"cell_angstrom": [10.5, 10.5, 30.0], "elements": "Si O O O O Si O Si O O O O O O O O Si O O O O Si Si O Si Si Si Si O O O O O O O O O Si O O O Si Si O O O Si O Si Si Si Si O O Si O O O O O O O Si Si O O Si Si O Si O O Hf O O O Hf O O Hf O Hf Hf Hf O O O Hf Hf Hf O O O O O O O O O O O Hf O Hf Hf O O O Hf Hf O Hf O Hf O O O O O Hf Hf O O O O O Hf O O O O Hf Hf O Hf O O O O O O O Hf Hf Ba O O Sc O Ba Ba O Sc O O Ba Ba O O Ba O", "tags": "11111001100110100000000001110111011111111100100110011011011010110000000121211111112121121212121212212222112111111121222221222111221221112222122211111111111111111", "positions_angstrom": [[0.095, 9.138, 10.799], [6.35, 4.319, 12.04], [5.542, 3.259, 14.722], [0.613, 7.708, 10.305], [4.265, 0.187, 10.696], [8.188, 0.898, 7.067], [1.486, 5.811, 5.418], [4.763, 0.736, 12.207], [0.47, 6.04, 12.374], [5.612, 6.841, 7.414], [10.018, 4.666, 8.677], [8.169, 3.379, 10.224], [10.068, 5.102, 16.38], [2.063, 1.444, 8.038], [9.023, 9.131, 10.419], [3.98, 1.221, 6.089], [5.26, 0.381, 6.66], [0.76, 6.857, 7.733], [5.217, 0.581, 8.26], [10.128, 4.132, 6.171], [8.543, 2.496, 7.393], [6.962, 6.324, 8.213], [1.515, 7.2, 6.327], [6.756, 0.891, 6.255], [4.861, 9.972, 9.369], [1.43, 6.644, 11.199], [9.375, 2.324, 10.645], [7.907, 0.773, 12.673], [9.312, 0.175, 6.092], [0.116, 2.593, 14.518], [8.482, 5.798, 11.359], [8.203, 2.138, 13.516], [3.102, 7.544, 6.541], [0.278, 9.162, 12.406], [4.701, 2.374, 12.196], [3.959, 0.073, 13.389], [6.293, 9.357, 9.941], [9.693, 3.901, 17.353], [1.155, 10.286, 10.31], [10.379, 1.817, 9.451], [6.584, 5.46, 9.606], [5.148, 3.629, 13.225], [1.259, 4.335, 6.131], [4.125, 8.691, 8.676], [1.611, 5.476, 10.02], [7.865, 5.227, 7.347], [2.407, 1.551, 6.408], [9.008, 7.396, 13.418], [9.38, 5.968, 12.699], [0.943, 5.465, 8.554], [9.067, 4.085, 7.426], [7.788, 9.161, 9.37], [8.634, 1.006, 11.236], [0.387, 9.993, 7.957], [9.725, 8.9, 13.612], [0.807, 9.64, 20.761], [1.448, 0.438, 5.712], [6.37, 0.426, 12.451], [3.931, 4.66, 13.107], [7.754, 7.709, 8.646], [10.139, 3.014, 11.898], [8.077, 10.421, 8.412], [7.412, 4.683, 10.863], [9.565, 3.088, 13.466], [0.643, 8.482, 5.774], [5.111, 9.277, 6.335], [0.287, 9.986, 6.334], [4.492, 8.036, 7.219], [2.027, 2.975, 5.674], [0.948, 0.635, 8.958], [1.867, 4.512, 7.634], [2.843, 7.05, 11.736], [8.472, 9.712, 23.044], [9.192, 4.59, 18.838], [4.591, 9.705, 24.53], [6.078, 2.651, 20.732], [10.209, 0.864, 20.445], [8.366, 2.927, 17.21], [8.853, 0.882, 18.988], [2.342, 6.289, 19.356], [6.008, 9.782, 20.592], [4.954, 8.024, 20.505], [0.637, 0.95, 24.141], [2.246, 9.631, 19.336], [7.356, 0.963, 22.76], [8.746, 6.175, 20.879], [8.765, 7.826, 18.861], [5.888, 0.958, 24.154], [7.378, 6.206, 19.172], [3.229, 6.196, 23.05], [3.494, 9.652, 20.948], [1.782, 9.698, 24.568], [4.075, 5.199, 18.805], [4.591, 6.199, 24.531], [3.496, 6.295, 20.986], [1.783, 6.195, 24.568], [9.123, 4.681, 13.638], [7.036, 6.211, 24.582], [1.786, 2.696, 24.567], [0.809, 6.237, 20.776], [4.641, 4.455, 22.566], [0.639, 7.948, 24.145], [4.637, 0.953, 22.569], [0.638, 4.448, 24.144], [2.184, 2.516, 18.74], [3.644, 8.024, 18.878], [4.594, 2.707, 24.523], [1.512, 4.511, 19.105], [7.591, 2.595, 19.211], [10.084, 7.892, 20.425], [0.811, 2.564, 20.483], [4.901, 1.007, 20.379], [7.656, 9.753, 17.052], [10.383, 4.412, 20.504], [9.884, 0.962, 22.557], [3.527, 2.804, 20.61], [9.888, 7.957, 22.561], [4.641, 7.948, 22.572], [9.841, 9.712, 24.515], [5.888, 4.458, 24.156], [8.474, 6.211, 23.049], [6.043, 6.211, 20.68], [7.359, 7.96, 22.764], [7.037, 2.709, 24.576], [7.034, 9.709, 24.573], [8.762, 9.615, 20.856], [4.965, 4.404, 20.451], [6.298, 1.056, 18.765], [2.11, 0.948, 22.753], [9.842, 6.206, 24.523], [8.8, 2.755, 20.866], [8.472, 2.712, 23.045], [3.227, 9.699, 23.051], [1.099, 7.924, 18.867], [7.515, 9.709, 19.009], [1.046, 0.653, 18.699], [9.886, 4.46, 22.56], [2.114, 7.946, 22.76], [7.359, 4.465, 22.765], [2.11, 4.447, 22.754], [3.538, 0.755, 18.88], [9.844, 2.708, 24.517], [5.89, 7.955, 24.158], [3.227, 2.7, 23.046], [8.793, 7.283, 16.253], [6.244, 7.982, 18.892], [8.561, 10.036, 13.513], [4.911, 7.532, 17.185], [10.494, 8.937, 14.991], [9.788, 0.739, 16.402], [1.969, 4.242, 15.316], [3.487, 3.056, 17.235], [4.967, 4.596, 17.036], [3.868, 6.022, 16.289], [4.508, 8.961, 16.023], [5.368, 0.807, 16.149], [2.976, 8.425, 14.084], [6.457, 4.292, 18.919], [0.499, 2.897, 17.455], [4.082, 5.0, 10.682], [6.557, 6.153, 17.174]]}, "structure_after_r2SCAN": {"cell_angstrom": [10.5, 10.5, 30.0], "elements": "Si O O O O Si O Si O O O O O O O O Si O O O O Si Si O Si Si Si Si O O O O O O O O O Si O O O Si Si O O O Si O Si Si Si Si O O Si O O O O O O O Si Si O O Si Si O Si O O Hf O O O Hf O O Hf O Hf Hf Hf O O O Hf Hf Hf O O O O O O O O O O O Hf O Hf Hf O O O Hf Hf O Hf O Hf O O O O O Hf Hf O O O O O Hf O O O O Hf Hf O Hf O O O O O O O Hf Hf Ba O O Sc O Ba Ba O Sc O O Ba Ba O O Ba O", "tags": "11111001100110100000000001110111011111111100100110011011011010110000000121211111112121121212121212212222112111111121222221222111221221112222122211111111111111111", "positions_angstrom": [[0.17, 9.104, 10.749], [6.41, 4.313, 12.002], [5.684, 3.345, 14.697], [0.75, 7.703, 10.246], [4.291, 0.176, 10.702], [8.188, 0.898, 7.067], [1.486, 5.811, 5.418], [4.806, 0.658, 12.244], [0.537, 6.022, 12.312], [5.612, 6.841, 7.414], [10.018, 4.666, 8.677], [8.136, 3.346, 10.126], [10.338, 4.917, 16.16], [2.063, 1.444, 8.038], [9.097, 9.094, 10.356], [3.98, 1.221, 6.089], [5.26, 0.381, 6.66], [0.76, 6.857, 7.733], [5.217, 0.581, 8.26], [10.128, 4.132, 6.171], [8.543, 2.496, 7.393], [6.962, 6.324, 8.213], [1.515, 7.2, 6.327], [6.756, 0.891, 6.255], [4.861, 9.972, 9.369], [1.529, 6.621, 11.166], [9.318, 2.279, 10.589], [7.929, 0.702, 12.648], [9.312, 0.175, 6.092], [0.189, 2.483, 14.365], [8.562, 5.743, 11.261], [8.213, 2.096, 13.44], [3.102, 7.544, 6.541], [0.36, 9.104, 12.339], [4.871, 2.297, 12.209], [3.929, 0.028, 13.382], [6.307, 9.355, 9.92], [9.96, 3.715, 17.138], [1.203, 10.292, 10.289], [10.346, 1.785, 9.403], [6.579, 5.455, 9.585], [5.268, 3.608, 13.187], [1.259, 4.335, 6.131], [4.125, 8.691, 8.676], [1.64, 5.44, 9.992], [7.865, 5.227, 7.347], [2.407, 1.551, 6.408], [9.046, 7.355, 13.289], [9.443, 5.916, 12.617], [0.943, 5.465, 8.554], [9.067, 4.085, 7.426], [7.81, 9.158, 9.373], [8.554, 0.966, 11.158], [0.387, 9.993, 7.957], [9.812, 8.824, 13.539], [1.101, 9.422, 20.528], [1.448, 0.438, 5.712], [6.398, 0.267, 12.507], [3.987, 4.551, 13.014], [7.754, 7.709, 8.646], [10.112, 2.971, 11.805], [8.077, 10.421, 8.412], [7.442, 4.667, 10.81], [9.592, 3.029, 13.4], [0.643, 8.482, 5.774], [5.111, 9.277, 6.335], [0.287, 9.986, 6.334], [4.492, 8.036, 7.219], [2.027, 2.975, 5.674], [0.948, 0.635, 8.958], [1.867, 4.512, 7.634], [2.971, 6.941, 11.665], [8.768, 9.484, 22.806], [9.493, 4.41, 18.613], [4.887, 9.478, 24.292], [6.36, 2.423, 20.501], [10.493, 0.642, 20.214], [8.63, 2.751, 16.988], [9.122, 0.658, 18.757], [2.63, 6.064, 19.121], [6.297, 9.552, 20.348], [5.237, 7.789, 20.284], [0.933, 0.723, 23.903], [2.525, 9.406, 19.105], [7.653, 0.736, 22.522], [9.038, 5.949, 20.643], [9.046, 7.606, 18.646], [6.185, 0.73, 23.916], [7.667, 5.962, 18.998], [3.525, 5.968, 22.812], [3.788, 9.436, 20.702], [2.078, 9.47, 24.33], [4.377, 4.989, 18.559], [4.887, 5.972, 24.293], [3.79, 6.063, 20.742], [2.08, 5.968, 24.33], [9.164, 4.632, 13.55], [7.332, 5.984, 24.344], [2.082, 2.469, 24.329], [1.102, 6.02, 20.534], [4.937, 4.228, 22.328], [0.935, 7.721, 23.907], [4.933, 0.726, 22.331], [0.934, 4.221, 23.906], [2.466, 2.288, 18.531], [3.928, 7.799, 18.656], [4.89, 2.48, 24.285], [1.816, 4.282, 18.886], [7.862, 2.367, 18.995], [10.384, 7.674, 20.193], [1.101, 2.338, 20.262], [5.179, 0.776, 20.146], [7.892, 9.497, 16.843], [10.682, 4.193, 20.278], [10.18, 0.735, 22.319], [3.812, 2.57, 20.344], [10.185, 7.729, 22.323], [4.938, 7.72, 22.334], [10.138, 9.484, 24.277], [6.184, 4.23, 23.918], [8.77, 5.984, 22.812], [6.335, 5.977, 20.485], [7.655, 7.732, 22.526], [7.333, 2.482, 24.338], [7.33, 9.482, 24.335], [9.06, 9.395, 20.615], [5.247, 4.183, 20.212], [6.571, 0.837, 18.536], [2.406, 0.721, 22.515], [10.139, 5.979, 24.285], [9.092, 2.54, 20.619], [8.768, 2.485, 22.807], [3.523, 9.472, 22.813], [1.384, 7.706, 18.623], [7.792, 9.472, 18.803], [1.325, 0.435, 18.463], [10.182, 4.232, 22.322], [2.411, 7.719, 22.522], [7.655, 4.237, 22.527], [2.407, 4.22, 22.516], [3.836, 0.511, 18.614], [10.141, 2.48, 24.279], [6.186, 7.728, 23.92], [3.523, 2.472, 22.808], [8.971, 7.068, 16.102], [6.53, 7.724, 18.679], [8.683, 9.995, 13.441], [5.178, 7.325, 16.999], [10.638, 8.78, 14.878], [10.016, 0.562, 16.257], [2.18, 4.023, 15.205], [3.738, 2.829, 17.01], [5.247, 4.42, 16.742], [4.084, 5.872, 16.071], [4.687, 8.801, 15.894], [5.465, 0.644, 16.096], [3.099, 8.231, 14.118], [6.76, 4.082, 18.703], [0.76, 2.708, 17.247], [4.066, 4.75, 10.623], [6.777, 5.92, 16.921]]}, "run_times": ["melt and quench of 2 cells with the learned potential PET-MAD, 64 runs (161 atoms): 2,143 to 4,355 s each on 4 vCPUs (AMD EPYC, Intel Xeon).", "r²SCAN relaxation, 127 runs (161 atoms): 105 to 1,159 s each on 16 vCPUs (AMD EPYC, Intel Xeon).", "HSE06 single point, 4 runs (161 atoms): 403 to 1,160 s each on 16 vCPUs (AMD EPYC, Intel Xeon)."]}